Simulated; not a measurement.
{"formula": "YPtCuAl2", "space_group": "I4mm", "property": "Bader charges", "method": {"name": "r²SCAN, with Bader's analysis of the density", "program": "our DFT code", "known_error": "In our tests on over 100 crystals, our DFT code's and VASP's mean charges of an element differed by 0.01 e in the median, and by about 0.3 e at most, in perchlorates, where our DFT code's match a calculation with all the electrons."}, "notes": ["A Bader charge is not an oxidation state: in a salt it's usually smaller, and in an alloy it also counts how the atoms share the space.", "Our own script averages the atoms' charges, and gives any maximum of the density on a bond between two like atoms of a non-metal or metalloid to those atoms.", "Electrons between the atoms, as in an electride, count as an atom's unless the density has a maximum there.", "The values leave out spin–orbit coupling."], "structure": {"cell": {"a": 4.036, "c": 10.899}, "sites": [["Y", "2a", 0, 0, 0], ["Pt", "2a", 0, 0, 0.3786], ["Cu", "2a", 0, 0, 0.6093], ["Al", "4b", 0, 0.5, 0.2419]], "relaxed_in": "r²SCAN", "starting_structure": "a calculated one from the Open Quantum Materials Database"}, "values": {"mean_charges_e": {"Y": 1.8, "Pt": -3.02, "Cu": -1.95, "Al": 1.59}, "mean_basin_volumes_Å3": {"Y": 15.6, "Pt": 32.6, "Cu": 23.4, "Al": 8.6}}, "ground_state": {"method": "r²SCAN", "program": "our DFT code", "energy_above_hull_meV_per_atom": 65, "magnetic_order": "none"}, "run_times": {"this_property": ["Our DFT code, r²SCAN single point with Bader charges (5 atoms, 972 k-points): 17 s on 4 vCPUs (AMD EPYC)."]}}